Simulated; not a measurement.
{"material": "amorphous SiO₂/largely crystalline HfO₂ with an oxide layer of 50% Al and 50% Ho, at 10.9×10¹⁴ cations/cm²", "family": "thinner and thicker dipole layers between amorphous silica and largely crystalline hafnia", "design": {"dopant": "Al", "codopant": "Ho", "share": 50, "cations": 12}, "added_cations_1e14_per_cm2": {"Al": 5.44, "Ho": 5.44}, "method": "Learned potentials made this structure. NEP89 quenched the two films, and PET-MAD relaxed them, and then, with every mass set to 25 u, melted the middle of the stack at 5000 K, held it at 3200 K for 4.5 ps, cooled it to 1400 K in 9 ps and then to 100 K, and relaxed it. r²SCAN in our DFT code at 500 eV (PAW, Γ point, dipole correction) then relaxed it for up to 12 steps, towards 0.12 eV/Å. Atoms tagged 0 stayed where the potentials put them, and those tagged 2 moved as one body. The undoped stacks' and crystalline oxides' values were calculated beforehand in our DFT code, with the same PAW files. A threshold shift is the vacuum step of a blank, which is the same stack with a layer of HfO₂, less this stack's. The learned potential is poor for open 4f shells, so it melted Y in place of Ho, and only the DFT relaxation tells the two apart. There Ho is trivalent, with its 4f electrons held in the core, so their levels are left out of the gap. The blank's layer has as many cations as this one. What HSE06 adds to the blank is taken from a blank with eight. No cell was tested for whether bonds still join the silica to the hafnia.", "check_against_measurements": "At this dose the method failed its check. With La, Al and Y, mean shifts from the blank were 0.37 V off, where predicting no shift gives 0.29, though the three came out in the measured order. From the stack with no layer, which wasn't the check's zero, they were 0.20 V off. The measured values were interpolated or scaled from other doses, and the other elements and quantities are unchecked at this one. Measured with Al alone, in other stacks: +40 mV for each 10¹⁴/cm² (Suarez-Segovia et al., IEEE Electron Device Letters), and +0.12 V for 0.56 nm of its oxide (Zheng et al., IEEE Transactions on Electron Devices, 2022). No measured shift was compared for Ho.", "limits": "There is no silicon channel, gate metal or fixed charge, and the layer was put at the interface by hand. The potentials have no explicit long-range electrostatics. PET-MAD's energies favour large dipoles more than r²SCAN's do, so it probably exaggerates differences between layers. The slab's free faces can set its gap. The melt's height is fixed by an assumed volume for each oxide, which the added thickness mostly repeats.", "note": "This is one small glass. Its step scatters from glass to glass by 0.6 to 1.2 V, depending on the layer, so only the mean of many is a prediction. A state's shares are as our DFT code divides it among the atoms, and another division would give other shares.", "caution": "Some of these results are doubtful; see the notes after them.", "zero_of_the_shifts": "The blank only adds HfO₂ to HfO₂, which should shift nothing, yet its vacuum step lies 0.41 ± 0.05 V from that of the stack with no layer, for an unknown cause. So the zero of these shifts is unsure by about that much, and those from the blank were mostly more negative than the measured ones. This layer's mean shift is negative from the blank and positive from the stack with no layer, so the calculation doesn't show which way it moves a threshold.", "threshold_shift_of_all_cells_V": {"mean": -0.282, "standard_error": 0.087, "cells": 128, "mean_from_the_stack_with_no_layer": 0.128}, "r2SCAN": {"vacuum_step_hafnia_less_silica_eV": 0.101, "slab_gap_eV": 3.82, "highest_filled_state_shares": {"Si": 0.0, "O": 0.94, "Hf": 0.04, "Ho": 0.02, "Al": 0.0}, "lowest_empty_state_shares": {"Si": 0.2, "O": 0.7, "Hf": 0.02, "Ho": 0.06, "Al": 0.02}, "threshold_shift_V": -1.924, "largest_force_left_eV_per_angstrom": 0.055, "dopants": {"Al": {"effective_coordination_number": 4.15, "oxygen_bond_angstrom": 1.792, "share_of_its_oxygens_on_Si": 0.25, "share_of_its_oxygens_on_Hf": 0.55}, "Ho": {"effective_coordination_number": 5.12, "oxygen_bond_angstrom": 2.221, "share_of_its_oxygens_on_Si": 0.38, "share_of_its_oxygens_on_Hf": 0.46}}, "Si_O_Si_bridges": 44, "oxygens_on_one_Si": 8, "O_O_bonds": 0}, "structure_from_the_learned_potentials": {"cell_angstrom": [10.5, 10.5, 30.0], "elements": "Si Si Si O O O O O Si O O O O O O O O O Si O Si O O O Si O O O O O Si O Si O O Si Si O Si Si Si O O O Si O O O Si O O Si O Si Si O O O O O O O O Si O O O Si Si O Si Si Hf O O Hf Hf O Hf O O O O O O Hf O Hf O Hf Hf O O Hf Hf O O O O Hf O O Hf O O O O Hf Hf Hf O Hf O O O O O Hf O O O O O Hf O Hf Hf O Hf O O O Hf O Hf O O O O O Hf O O O O Ho Al Ho O Ho O Al O O Al Ho O O O Al O O O Ho O O O Ho Al O O O O Al", "tags": "101000110010010110110100101010110101100011110110011011010001100101011000122122212221121222221212122211121121112211112121112121221111222221211121111111111111111111111111111111", "positions_angstrom": [[4.172, 8.244, 12.599], [5.356, 6.507, 6.037], [5.527, 1.57, 9.383], [4.18, 5.397, 5.876], [1.628, 4.806, 5.805], [1.114, 8.47, 7.971], [4.78, 2.345, 10.573], [4.781, 6.768, 12.22], [8.049, 5.33, 6.249], [6.78, 2.412, 8.702], [9.751, 1.168, 10.583], [6.089, 2.103, 6.185], [2.906, 4.525, 8.1], [3.655, 2.554, 18.137], [0.042, 10.028, 6.172], [8.497, 3.281, 11.631], [0.714, 6.791, 12.905], [6.75, 5.894, 5.444], [3.139, 5.558, 9.377], [7.76, 9.018, 11.16], [1.043, 8.726, 6.379], [5.586, 8.097, 9.888], [2.514, 9.02, 5.82], [9.442, 9.755, 8.505], [0.648, 1.45, 9.703], [4.476, 9.098, 7.723], [3.188, 8.676, 11.314], [7.927, 3.803, 6.757], [1.691, 10.287, 12.597], [8.487, 1.21, 6.954], [8.276, 4.795, 11.154], [2.878, 2.629, 12.402], [0.017, 8.71, 9.129], [8.966, 5.807, 12.198], [3.513, 2.834, 6.163], [1.391, 2.967, 11.964], [9.254, 1.9, 11.984], [0.571, 7.324, 5.719], [4.574, 1.642, 6.536], [4.758, 7.742, 8.557], [4.526, 2.592, 12.177], [1.858, 0.373, 10.006], [6.051, 0.176, 10.02], [5.04, 4.111, 12.454], [0.358, 5.767, 6.158], [0.245, 2.079, 12.739], [0.622, 8.866, 10.631], [5.62, 6.753, 7.62], [9.351, 6.058, 8.683], [1.185, 2.846, 10.345], [9.002, 4.898, 9.718], [4.083, 9.208, 6.142], [4.526, 5.148, 10.074], [1.835, 5.746, 12.344], [9.804, 0.37, 7.376], [9.628, 7.398, 9.527], [4.896, 7.964, 5.418], [0.142, 5.61, 7.778], [4.504, 1.344, 8.141], [5.205, 1.519, 13.102], [2.88, 5.452, 13.499], [0.369, 1.413, 8.081], [4.37, 0.25, 5.719], [5.252, 5.391, 11.504], [9.456, 5.36, 5.422], [2.161, 5.758, 10.719], [3.315, 7.041, 8.724], [1.96, 9.723, 11.176], [6.247, 9.272, 10.799], [8.207, 6.273, 7.569], [3.06, 4.377, 6.477], [7.349, 2.369, 7.166], [3.076, 8.014, 18.823], [10.027, 5.366, 24.526], [6.53, 8.173, 24.581], [8.182, 0.022, 20.477], [1.281, 9.324, 24.15], [10.029, 0.116, 24.527], [8.278, 4.074, 24.155], [2.959, 6.576, 20.898], [1.279, 7.855, 22.76], [1.277, 5.33, 22.568], [3.028, 5.367, 24.521], [10.04, 6.109, 17.152], [1.551, 0.952, 16.179], [3.029, 1.491, 23.051], [9.763, 4.3, 14.766], [8.281, 9.324, 24.154], [6.526, 2.924, 24.582], [6.528, 1.488, 23.057], [1.278, 4.075, 24.15], [8.276, 2.603, 22.768], [5.536, 3.901, 19.523], [3.03, 6.741, 23.052], [8.479, 5.225, 20.453], [4.787, 0.08, 22.569], [6.761, 1.503, 15.811], [3.03, 8.177, 24.577], [4.784, 5.331, 22.57], [4.779, 4.074, 24.152], [1.52, 6.575, 18.748], [3.122, 4.054, 20.511], [1.522, 0.001, 20.444], [8.28, 7.854, 22.766], [8.991, 6.665, 14.737], [6.923, 9.202, 19.476], [8.278, 5.327, 22.571], [1.903, 2.587, 17.333], [10.059, 7.731, 19.009], [9.085, 8.561, 15.462], [4.781, 7.855, 22.763], [10.027, 1.488, 23.054], [1.079, 9.18, 18.631], [1.015, 4.094, 18.582], [7.164, 9.125, 15.498], [6.569, 6.352, 20.948], [8.278, 0.078, 22.572], [0.06, 0.105, 17.429], [6.528, 5.365, 24.529], [9.926, 1.288, 20.917], [9.71, 9.154, 20.379], [2.343, 6.517, 16.075], [1.277, 0.08, 22.568], [9.868, 2.647, 19.29], [10.032, 8.176, 24.578], [4.758, 2.054, 19.905], [4.782, 9.324, 24.152], [1.277, 2.603, 22.76], [1.432, 5.1, 20.424], [9.452, 9.256, 13.623], [6.551, 1.339, 20.94], [10.137, 6.501, 20.756], [6.53, 6.738, 23.055], [4.779, 2.605, 22.762], [10.028, 6.739, 23.053], [6.529, 0.114, 24.53], [3.03, 0.117, 24.52], [10.137, 2.372, 17.218], [3.027, 2.927, 24.576], [4.935, 6.993, 19.068], [4.631, 5.395, 20.485], [3.009, 1.331, 20.895], [10.029, 2.926, 24.579], [5.753, 1.252, 18.399], [3.434, 8.773, 17.069], [6.655, 0.219, 13.967], [8.932, 5.356, 16.018], [5.732, 3.272, 17.092], [7.679, 4.237, 16.423], [8.736, 2.487, 15.541], [5.479, 9.254, 12.314], [3.095, 5.097, 15.234], [10.2, 4.017, 20.792], [0.853, 8.914, 15.618], [6.612, 7.487, 19.525], [9.416, 8.012, 11.957], [1.79, 4.176, 16.102], [0.828, 4.424, 12.414], [3.512, 8.38, 14.054], [9.997, 5.563, 13.61], [3.062, 9.304, 20.242], [8.223, 3.728, 19.229], [4.534, 4.382, 15.796], [7.045, 10.373, 17.42], [1.103, 1.268, 18.884], [9.194, 8.891, 17.504], [8.764, 0.789, 18.647], [0.606, 0.198, 14.301], [1.207, 5.535, 17.225], [8.16, 6.742, 19.051], [8.428, 1.274, 13.195], [6.801, 5.39, 11.066], [9.354, 0.286, 15.765], [2.554, 8.234, 15.642]]}, "structure_after_r2SCAN": {"cell_angstrom": [10.5, 10.5, 30.0], "elements": "Si Si Si O O O O O Si O O O O O O O O O Si O Si O O O Si O O O O O Si O Si O O Si Si O Si Si Si O O O Si O O O Si O O Si O Si Si O O O O O O O O Si O O O Si Si O Si Si Hf O O Hf Hf O Hf O O O O O O Hf O Hf O Hf Hf O O Hf Hf O O O O Hf O O Hf O O O O Hf Hf Hf O Hf O O O O O Hf O O O O O Hf O Hf Hf O Hf O O O Hf O Hf O O O O O Hf O O O O Ho Al Ho O Ho O Al O O Al Ho O O O Al O O O Ho O O O Ho Al O O O O Al", "tags": "101000110010010110110100101010110101100011110110011011010001100101011000122122212221121222221212122211121121112211112121112121221111222221211121111111111111111111111111111111", "positions_angstrom": [[4.264, 8.206, 12.481], [5.356, 6.507, 6.037], [5.534, 1.562, 9.382], [4.18, 5.397, 5.876], [1.628, 4.806, 5.805], [1.114, 8.47, 7.971], [4.772, 2.273, 10.604], [5.016, 6.776, 12.18], [8.049, 5.33, 6.249], [6.78, 2.412, 8.702], [9.903, 1.037, 10.549], [6.089, 2.103, 6.185], [2.906, 4.525, 8.1], [4.041, 2.613, 17.892], [0.042, 10.028, 6.172], [8.601, 3.172, 11.529], [0.759, 6.743, 12.746], [6.75, 5.894, 5.444], [3.134, 5.552, 9.352], [7.793, 8.98, 11.16], [1.043, 8.726, 6.379], [5.628, 8.103, 9.848], [2.514, 9.02, 5.82], [9.442, 9.755, 8.505], [0.772, 1.341, 9.656], [4.476, 9.098, 7.723], [3.174, 8.492, 11.24], [7.927, 3.803, 6.757], [2.086, 10.606, 12.25], [8.487, 1.21, 6.954], [8.322, 4.687, 11.086], [2.914, 2.726, 12.497], [0.017, 8.71, 9.129], [8.95, 5.728, 12.138], [3.513, 2.834, 6.163], [1.422, 2.875, 11.992], [9.306, 1.758, 11.9], [0.571, 7.324, 5.719], [4.574, 1.642, 6.536], [4.758, 7.742, 8.557], [4.538, 2.583, 12.21], [1.93, 0.169, 9.693], [6.133, 0.17, 9.941], [5.159, 4.07, 12.433], [0.358, 5.767, 6.158], [0.239, 2.01, 12.769], [0.637, 8.86, 10.638], [5.62, 6.753, 7.62], [9.351, 6.058, 8.683], [1.347, 2.673, 10.374], [9.072, 4.846, 9.668], [4.083, 9.208, 6.142], [4.486, 5.145, 10.108], [1.856, 5.692, 12.192], [9.804, 0.37, 7.376], [9.625, 7.398, 9.525], [4.896, 7.964, 5.418], [0.142, 5.61, 7.778], [4.504, 1.344, 8.141], [5.136, 1.506, 13.175], [3.011, 5.49, 13.247], [0.369, 1.413, 8.081], [4.37, 0.25, 5.719], [5.333, 5.346, 11.475], [9.456, 5.36, 5.422], [2.058, 5.719, 10.567], [3.315, 7.041, 8.724], [2.074, 9.672, 11.006], [6.304, 9.282, 10.744], [8.207, 6.273, 7.569], [3.06, 4.377, 6.477], [7.349, 2.369, 7.166], [3.453, 8.025, 18.689], [10.444, 5.435, 24.256], [6.947, 8.242, 24.311], [8.588, 0.076, 20.234], [1.698, 9.393, 23.88], [10.446, 0.185, 24.257], [8.695, 4.143, 23.885], [3.372, 6.651, 20.596], [1.696, 7.923, 22.49], [1.694, 5.399, 22.298], [3.445, 5.436, 24.251], [10.372, 6.127, 16.93], [1.989, 0.953, 15.95], [3.446, 1.56, 22.781], [9.964, 4.321, 14.648], [8.698, 9.392, 23.884], [6.943, 2.993, 24.312], [6.945, 1.556, 22.787], [1.695, 4.143, 23.88], [8.693, 2.672, 22.498], [5.94, 3.947, 19.242], [3.447, 6.809, 22.782], [8.877, 5.276, 20.196], [5.204, 0.149, 22.299], [7.086, 1.531, 15.642], [3.447, 8.246, 24.307], [5.201, 5.4, 22.3], [5.196, 4.143, 23.882], [1.871, 6.62, 18.499], [3.526, 4.125, 20.265], [1.948, 0.096, 20.194], [8.696, 7.922, 22.496], [9.162, 6.713, 14.588], [7.294, 9.259, 19.225], [8.695, 5.396, 22.301], [2.306, 2.615, 17.066], [10.431, 7.776, 18.766], [9.431, 8.642, 15.25], [5.198, 7.924, 22.493], [10.444, 1.557, 22.784], [1.448, 9.245, 18.452], [1.426, 4.134, 18.316], [7.516, 9.21, 15.291], [6.982, 6.408, 20.681], [8.695, 0.147, 22.302], [0.466, 0.139, 17.192], [6.945, 5.433, 24.259], [10.342, 1.321, 20.638], [10.015, 9.158, 20.131], [2.68, 6.478, 15.878], [1.694, 0.148, 22.298], [10.267, 2.699, 19.033], [10.449, 8.245, 24.308], [5.18, 2.102, 19.672], [5.199, 9.393, 23.882], [1.694, 2.672, 22.49], [1.834, 5.148, 20.167], [10.004, 9.241, 13.411], [6.968, 1.416, 20.668], [10.53, 6.547, 20.486], [6.947, 6.807, 22.785], [5.196, 2.674, 22.492], [10.445, 6.808, 22.783], [6.946, 0.183, 24.26], [3.447, 0.186, 24.25], [10.525, 2.397, 16.955], [3.444, 2.995, 24.306], [5.34, 7.036, 18.817], [5.05, 5.439, 20.218], [3.412, 1.416, 20.621], [10.446, 2.995, 24.309], [6.101, 1.27, 18.15], [3.812, 8.745, 16.907], [6.66, 0.257, 13.921], [9.169, 5.384, 15.899], [6.025, 3.263, 16.832], [7.941, 4.227, 16.259], [9.073, 2.471, 15.368], [5.465, 9.317, 12.191], [3.345, 5.066, 14.97], [10.613, 4.062, 20.528], [1.204, 8.913, 15.534], [7.003, 7.543, 19.27], [9.444, 7.946, 11.917], [2.035, 4.169, 15.81], [0.858, 4.365, 12.328], [3.634, 8.426, 13.931], [10.081, 5.54, 13.468], [3.474, 9.385, 20.03], [8.638, 3.787, 18.971], [4.773, 4.308, 15.504], [7.431, 10.404, 17.246], [1.51, 1.34, 18.612], [9.55, 8.96, 17.262], [9.142, 0.833, 18.378], [1.14, 0.098, 14.131], [1.529, 5.525, 17.0], [8.534, 6.79, 18.774], [8.353, 1.069, 12.942], [6.837, 5.232, 10.903], [9.811, 0.328, 15.468], [2.864, 8.198, 15.56]]}, "notes_on_the_results": {"known_limit": "Where our DFT code holds a lanthanide's 4f shell in the core, it uses pslibrary's PAW files with an added f projector. That projector was set by agreement with VASP, so a repeat in VASP isn't wholly independent. "}, "run_times": ["melt and quench of 2 cells with the learned potential PET-MAD, 64 runs (174 atoms): 2,247 to 5,195 s each on 4 vCPUs (AMD EPYC, Intel Xeon).", "r²SCAN relaxation in our DFT code, 128 runs (174 atoms): 154 to 872 s each on 16 vCPUs (AMD EPYC, Intel Xeon).", "HSE06 single point in our DFT code, 4 runs (174 atoms): 819 to 1,365 s each on 16 vCPUs (AMD EPYC, Intel Xeon)."]}